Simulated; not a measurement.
{"formula": "AgBiGe2Se6", "space_group": "C2/c", "property": "orbital make-up of the electronic states", "method": {"name": "r²SCAN+rVV10, with Löwdin's projections of the states", "program": "our DFT code", "known_error": "In our tests on 61 crystals, our DFT code and VASP agreed within 0.05 eV on a centre and 1 point on a share nine times in ten, but another choice of orbitals often changes a share by 10 to 60% of itself, and typically moves a centre by 0.1 eV, or by 0.3 for an early metal's d and 0.7 for a metal's p."}, "notes": ["Our DFT code projects the states on free atoms' orbitals, made orthogonal by Löwdin's method, and our own script averages over energy, so counts and shares are approximate.", "A shell's centre is the mean energy of the middle 80% of its filled states, over all its element's atoms, and its marks are the means around their 10% and 90% points. Its count includes its share of the bonds, so a formally empty shell has one too.", "Energies are from the valence-band top, and states are counted down to −12 eV, or −17 for Bi 6s, Bi 6p, Ge 4s, Ge 4p and Se 4p. A shell may have gaps between its marks, so its centre is a mean and needn't be a level. Weight in a distant band can pull a mark far out, and the centre too.", "The shares of the highest filled and the lowest empty state are means over any states that are degenerate with them. Those within 0.3 eV can differ, since a flatter band nearby can outweigh that state.", "The rest of the states lies in shells that aren't named, such as most elements' outer s, or in no orbital, as between the atoms. Most metals' empty p shells aren't projected on, so their neighbours' counts and shares take in part of that weight.", "These states are calculated without spin–orbit coupling, which would split Bi 6p and Se 4p.", "The remaining notes are on the crystal's structure and ground state.", "r²SCAN+rVV10 puts Cu's and Ag's filled d levels too high, so such a compound's gap is typically 0.6 to 1.1 eV too narrow, and can close.", "With spin–orbit coupling a gap in r²SCAN+rVV10 is usually too narrow, so it needn't be nearer the real one than the gap without."], "caution": "The crystal's structure or ground state is in some doubt; see the notes after the results.", "structure": {"cell": {"a": 13.317, "b": 12.212, "c": 6.807, "beta": 106.24}, "sites": [["Ag", "4e", 0, 0.2058, 0.25], ["Bi", "4e", 0, 0.6215, 0.25], ["Ge", "8f", 0.1998, 0.0761, 0.7651], ["Se", "8f", 0.1166, 0.4178, 0.1758], ["Se", "8f", 0.1308, 0.0776, 0.0525], ["Se", "8f", 0.1394, 0.2424, 0.596]], "relaxed_in": "r²SCAN+rVV10", "starting_structure": "a calculated one from the Alexandria database"}, "values": {"filled_shells": {"Ag 4d": {"electrons_per_atom": 9.8, "centre_eV": -3.49, "lower_mark_eV": -4.5, "upper_mark_eV": -2.0}, "Bi 6s": {"electrons_per_atom": 2.0, "centre_eV": -10.62, "lower_mark_eV": -13.7, "upper_mark_eV": -4.0}, "Bi 6p": {"electrons_per_atom": 2.3, "centre_eV": null, "lower_mark_eV": null, "upper_mark_eV": -1.8}, "Ge 4s": {"electrons_per_atom": 1.3, "centre_eV": -9.95, "lower_mark_eV": -14.6, "upper_mark_eV": -6.4}, "Ge 4p": {"electrons_per_atom": 2.2, "centre_eV": null, "lower_mark_eV": null, "upper_mark_eV": -2.2}, "Se 4p": {"electrons_per_atom": 4.5, "centre_eV": -2.74, "lower_mark_eV": -5.9, "upper_mark_eV": -0.8}}, "shares_within_0.3_eV_of_the_valence_band_top_percent": {"Se 4p": 79, "Ag 4d": 10, "Bi 6s": 4, "Ge 4p": 1, "Bi 6p": 1, "the rest": 4}, "shares_within_0.3_eV_of_the_conduction_band_bottom_percent": {"Se 4p": 44, "Bi 6p": 19, "Ge 4s": 19, "Ge 4p": 5, "Ag 4d": 1, "the rest": 12}, "shares_of_the_highest_filled_state_percent": {"Se 4p": 81, "Ag 4d": 9, "Bi 6s": 6, "Ge 4p": 2, "the rest": 3}, "shares_of_the_lowest_empty_state_percent": {"Se 4p": 40, "Bi 6p": 23, "Ge 4s": 18, "Ge 4p": 5, "Ag 4d": 1, "the rest": 12}}, "ground_state": {"method": "r²SCAN+rVV10", "program": "our DFT code", "energy_above_hull_meV_per_atom": 61, "magnetic_order": "none"}, "notes_on_the_results": {"notes": ["Part of Bi 6p lies far down, among the s bands, which pull its lower mark down to −10.7 eV, and can pull its centre too, which comes out at −4.05 eV, so neither is given as a value.", "Part of Ge 4p lies far down, among the s bands, which pull its lower mark down to −13.4 eV, and can pull its centre too, which comes out at −5.88 eV, so neither is given as a value.", "The remaining notes are on the crystal's structure and ground state.", "The ground state's band edges weren't searched for again with spin–orbit coupling, so its gap with that may be too wide."]}, "run_times": {"this_property": ["Our DFT code, r²SCAN+rVV10 single point with density of states (20 atoms, 80 k-points, 441-point k-mesh for the density of states): 2.9 min on 16 vCPUs (Intel Xeon)."]}}